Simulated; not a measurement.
{"formula": "Sr3WO6", "space_group": "C2/m", "property": "large polarons", "method": {"name": "r²SCAN, by Fröhlich's model and Feynman's solution of it, from the band masses, the Born charges and the vibrations at Γ", "program": "dft", "known_error": "In our tests on six simple semiconductors and halides, the electrons' coupling lay within 20% of the value that follows from measurements in five (listed by Devreese, arXiv:cond-mat/0004497) and was half of it in CuCl (whose measured phonon we took from memory), and holes, edges of d or f bands and compounds of Pb, Bi or Po weren't tested."}, "notes": ["Spin–orbit coupling is left out. Where an edge is made of the levels of W, other than s levels, it can change that carrier's mass severalfold, and the other values change with the mass.", "Masses are in electron masses, at the polar phonons' energy from each band edge, and α is the Fröhlich coupling. The model leaves out short-range forces, which can trap a carrier whatever its α.", "Here k is in the reciprocal vectors of the cell that is given.", "The remaining notes are on the crystal's structure and ground state.", "In a wide-gap oxide of Ti, V, Nb, Ta, Mo or W, the gap in r²SCAN is typically 0 to 15% below the measured edge of absorption, by our tests."], "structure": {"cell": {"a": 10.099, "b": 5.902, "c": 5.984, "beta": 123.55}, "sites": [["Sr", "2a", 0, 0, 0], ["Sr", "4i", 0.2445, 0, 0.7233], ["W", "2d", 0, 0.5, 0.5], ["O", "4i", 0.2878, 0, 0.1789], ["O", "8j", 0.0637, 0.2712, 0.3479]], "relaxed_in": "r²SCAN", "starting_structure": "a calculated one from the Alexandria database"}, "values": {"electron_frohlich_coupling": 3.68, "electron_polaron_binding_meV": 223, "electron_polaron_mass_m_e": 2.8, "hole_frohlich_coupling": 5.75, "hole_polaron_binding_meV": null, "hole_polaron_mass_m_e": null, "mean_longitudinal_polar_phonon_meV": 57}, "ground_state": {"method": "r²SCAN", "program": "dft", "energy_above_hull_meV_per_atom": 25, "magnetic_order": "none"}, "notes_on_the_results": {"notes": ["ε∞ is 3.92 and ε₀ is 28.4, and 1/ε∞ − 1/ε₀, as a mean over directions, is 0.215. The longitudinal polar modes that screen most lie between 21 and 89 meV. One mean stands for them only roughly.", "Electrons, at the zone-boundary point k = (1, 0, 0): the conductivity mass is 1.0, and α uses ⟨√m⟩² = 1.1. Summed over the polar modes, α is 3.68, and with a mean phonon of 57 meV the length √(ħ/2mω) is 7.7 Å. The polaron is bound by 223 meV, and its mass is 2.8. With the band's anisotropy, the coupling is taken to add to the polaron's mass as α = 4.23 would in a round band. By direction and band, the masses run from about 0.65 to 2.9 or more, so one mass stands for them only roughly.", "Holes, at the zone-boundary point k = (0, 0, 0.5): the conductivity mass is 2.6, and α uses ⟨√m⟩² = 2.6. Summed over the polar modes, α is 5.75, and with a mean phonon of 56 meV the length √(ħ/2mω) is 5.1 Å. The polaron is bound by 360 meV, and its mass is 15. The polaron's binding and mass count as no value, since so strongly coupled a carrier may well trap itself and hop, which a large polaron's model doesn't describe. Another valley at a point near k = (0.67, 0.43, −0.1), 0.12 eV further from the gap, is left out.", "The remaining notes are on the crystal's structure and ground state.", "The crystal lies 25 meV per atom above another structure of this formula, one from the Materials Project in space group P1."]}, "run_times": {"this_property": ["r²SCAN DFPT Γ-point phonons, permittivity and Born charges with their ground state (10 atoms, 4×4×4 k-mesh, further k-points of its own for the field's response): 22 s on 16 vCPUs (AMD EPYC).", "r²SCAN single point with band energies, 7 runs (10 atoms, 4×4×4 k-mesh): from 7 s (bands at 27 k-points) to 9 s (bands at 23 k-points) on 4 vCPUs (AMD EPYC), summing to 56 s.", "Together these used 9.6 vCPU-minutes."]}}